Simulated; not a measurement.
{"series": "Capture at the levels of Ge_Zn in zinc-blende ZnTe", "what_changes": "the charge", "about": "These values are gathered from the members' own records, and the series may have further members that aren't given here. A pair of members is compared in the methods that have both. The methods disagree on it if two put it in opposite orders, each by more than any stated margin, and it's otherwise too close to tell if one is within that margin. Signs are counted likewise. A percentage is null where the mean size is within the margin. Agreement between methods doesn't show that they're right.", "quantities": [{"quantity": "the level above the valence band, in eV", "methods_and_checks": ["DFT, in supercells of 120 to 224 sites, with the screened hybrid HSE06, r²SCAN with 1/ε∞ of exact exchange (DD-r²SCAN), the middle-range hybrid HISS and plain r²SCAN. Each has its own band edges and its own curves, along the line between the two charges' minima. A small v is a vacancy. HSE06's levels passed their lab check, missing 55 measured ones, mostly in Si, Ge and GaN, by 0.13 eV on average (10% of the gap), while HISS's and r²SCAN's failed it. HSE06's differences within a host missed by 0.14 eV, nearly their own mean size, its only three in oxides were about 0.4 eV too shallow, and no gate oxide or silicon nitride was checked."], "members": [{"member": "(+2/+1)", "HSE06": 0.54, "DD-r²SCAN": 0.57, "HISS": 0.72, "r²SCAN": 0.21}, {"member": "(+1/0)", "HSE06": 0.84, "DD-r²SCAN": 0.93, "r²SCAN": 0.58}]}, {"quantity": "the mean of the two charges' relaxation energies, in eV", "methods_and_checks": ["DFT, in supercells of 120 to 224 sites, with the screened hybrid HSE06, r²SCAN with 1/ε∞ of exact exchange (DD-r²SCAN), the middle-range hybrid HISS and plain r²SCAN. Each has its own band edges and its own curves, along the line between the two charges' minima. A small v is a vacancy. These missed their lab check: 20 in HSE06, mostly in GaN, were too large by 0.17 eV on average (53% of their mean), as an offset and not a factor, though changes within a host were good to 28%."], "members": [{"member": "(+2/+1)", "HSE06": 0.32, "DD-r²SCAN": 0.33, "HISS": 0.36, "r²SCAN": 0.27}, {"member": "(+1/0)", "HSE06": 0.26, "DD-r²SCAN": 0.26, "HISS": 0.29, "r²SCAN": 0.23}], "agreement": {"margin": 0.03, "all methods": {"on_each_member's_sign": {"disagree": 0}, "on_each_pair's_order": {"disagree": 0}}, "DD-r²SCAN against HSE06": {"on_each_member's_sign": {"disagree": 0}, "on_each_pair's_order": {"disagree": 0}, "mean_difference": 0.005, "mean_absolute_difference_as_percent_of_the_mean_size": 1.7, "mean_absolute_difference_in_changes_between_members_as_percent_of_their_mean_size": 16.7}, "HISS against HSE06": {"on_each_member's_sign": {"disagree": 0}, "on_each_pair's_order": {"disagree": 0}, "mean_difference": 0.035, "mean_absolute_difference_as_percent_of_the_mean_size": 12.1, "mean_absolute_difference_in_changes_between_members_as_percent_of_their_mean_size": 16.7}, "r²SCAN against HSE06": {"on_each_member's_sign": {"disagree": 0}, "on_each_pair's_order": {"disagree": 0}, "mean_difference": -0.04, "mean_absolute_difference_as_percent_of_the_mean_size": 13.8, "mean_absolute_difference_in_changes_between_members_as_percent_of_their_mean_size": 33.3}}}, {"quantity": "the classical barrier to capturing an electron, in eV, where the level is in the gap and the curves give one under 2.5", "methods_and_checks": ["DFT, in supercells of 120 to 224 sites, with the screened hybrid HSE06, r²SCAN with 1/ε∞ of exact exchange (DD-r²SCAN), the middle-range hybrid HISS and plain r²SCAN. Each has its own band edges and its own curves, along the line between the two charges' minima. A small v is a vacancy. These missed their lab check: half of 16 in HSE06 were 0.12 to 2.3 eV where the measured activation energy is under 0.09, so a high one doesn't show that the real capture is slow."], "members": [{"member": "(+2/+1)", "note": "DD-r²SCAN's, HISS's and r²SCAN's rest on an extended curve."}, {"member": "(+1/0)"}]}, {"quantity": "the classical barrier to capturing a hole, in eV, where the level is in the gap and the curves give one under 2.5", "methods_and_checks": ["DFT, in supercells of 120 to 224 sites, with the screened hybrid HSE06, r²SCAN with 1/ε∞ of exact exchange (DD-r²SCAN), the middle-range hybrid HISS and plain r²SCAN. Each has its own band edges and its own curves, along the line between the two charges' minima. A small v is a vacancy. These missed their lab check: half of 16 in HSE06 were 0.12 to 2.3 eV where the measured activation energy is under 0.09, so a high one doesn't show that the real capture is slow."], "members": [{"member": "(+2/+1)", "HSE06": 0.05, "DD-r²SCAN": 0.07, "r²SCAN": 0.0}, {"member": "(+1/0)"}]}]}